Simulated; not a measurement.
{"formula": "K4ZrTe4", "space_group": "P4_2/nmc", "property": "spin–orbit splittings at the band edges", "method": {"name": "r²SCAN with spin–orbit coupling", "program": "dft", "known_error": "In our tests on 11 semiconductors with no atom heavier than tellurium, r²SCAN's split-off energies were typically 5% under the measured ones (in Carrier and Wei, arXiv:cond-mat/0403409), while its gaps are usually too narrow, and its spin splittings have had only one test against measurement (Sakano et al., arXiv:1205.3005)."}, "notes": ["The bands, and so the gap, were made self-consistent with spin–orbit coupling, with no atom moved.", "The crystal has an inversion, which with time reversal keeps every level twofold, so no band's spins are split.", "The remaining notes are on the crystal's structure and ground state.", "The gap in r²SCAN+rVV10 is typically 20 to 30% too narrow, by our tests."], "values": {"r²SCAN_gap_without_the_coupling_eV": 2.46, "r²SCAN_gap_with_the_coupling_eV": 2.39, "valence_top_at": "Γ", "conduction_bottom_at": "Γ", "valence_spin_splitting_meV": 0, "valence_spin_splitting_coefficient_α_eV_Å": 0, "conduction_spin_splitting_meV": 0, "conduction_spin_splitting_coefficient_α_eV_Å": 0}, "structure": {"origin_choice": 2, "cell": {"a": 9.932, "c": 7.55}, "sites": [["K", "8g", 0.25, 0.0253, 0.5837], ["Zr", "2a", 0.75, 0.25, 0.75], ["Te", "8g", 0.25, 0.5232, 0.0449]], "relaxed_in": "r²SCAN+rVV10", "starting_structure": "a calculated one from the Alexandria database"}, "ground_state": {"method": "r²SCAN+rVV10", "program": "dft", "energy_above_hull_meV_per_atom": 0, "magnetic_order": "none"}, "notes_on_the_results": {"notes": ["Without the coupling, neither edge is a threefold level that lies clear of the other bands, so no split-off energy is given."]}, "run_times": {"this_property": ["r²SCAN single point, 2 runs (18 atoms): 16 s (3×3×3 k-mesh) and 35 s (54 k-points) on 4 vCPUs (Intel Xeon).", "r²SCAN single point with band energies (18 atoms, 3×3×3 k-mesh, bands at 31 k-points): 8 s on 16 vCPUs (AMD EPYC).", "r²SCAN single point with band energies (18 atoms, 3×3×3 k-mesh, bands at 3 k-points): 29 s on 4 vCPUs (Intel Xeon).", "r²SCAN+SOC single point with band energies (18 atoms, 3×3×3 k-mesh, with a search for the band edges over many further k-points): 19 s on 16 vCPUs (AMD EPYC).", "Together these used 13 vCPU-minutes."]}}